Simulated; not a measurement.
{"formula": "La3PdGa5O14", "space_group": "P321", "property": "dielectric response", "method": {"name": "r²SCAN perturbation theory, at 0 K", "program": "dft"}, "notes": ["The indices and the reflectance, at normal incidence, hold well below the gap and above the vibrations, and the polarisability is by Clausius and Mossotti's relation. A single permittivity is a mean over directions, and the single index and the reflectance follow from the mean electronic permittivity. The principal indices are listed lowest first, and the birefringence is their spread.", "Tensors have x along a and y in the plane of a and b, and a Born tensor is that of the atom at its site's listed position, with a row for each direction of the field. An element's sites are numbered in the structure's order.", "The listed frequencies are harmonic, at Γ and transverse, with each degenerate set given once, and a negative one is imaginary. Stability away from Γ wasn't calculated.", "The remaining notes are on the crystal's structure and ground state.", "In our tests on compounds of Rh, Ir, Pd, Pt or Au with oxygen or a halogen, the gap in r²SCAN was typically 30 to 50% narrower than HSE06's, which may itself be too wide."], "caution": "Some of these results are doubtful; see the notes after them.", "values": {"static_permittivity": null, "electronic_permittivity": 4.25, "ionic_permittivity": null, "refractive_index": 2.06, "principal_refractive_indices": [2.04, 2.04, 2.104], "birefringence": 0.064, "reflectance_below_the_gap": 0.12, "electronic_polarisability_Å3_per_formula_unit": 37.6, "static_permittivity_tensor": null, "electronic_permittivity_tensor": [[4.16, 0, 0], [0, 4.16, 0], [0, 0, 4.43]], "born_charges_e": [{"site": "La", "mean": 4.2, "tensor": [[5.11, 0, 0], [0, 4.01, -0.26], [0, -0.3, 3.47]]}, {"site": "Pd", "mean": 2.68, "tensor": [[2.45, 0, 0], [0, 2.45, 0], [0, 0, 3.14]]}, {"site": "Ga1", "mean": 2.73, "tensor": [[2.61, -0.05, 0], [0.05, 2.61, 0], [0, 0, 2.96]]}, {"site": "Ga2", "mean": 3.08, "tensor": [[3.28, 0, 0], [0, 2.24, 0.34], [0, -0.3, 3.71]]}, {"site": "O1", "mean": -2.28, "tensor": [[-2.26, 0.09, 0], [-0.09, -2.26, 0], [0, 0, -2.31]]}, {"site": "O2", "mean": -2.0, "tensor": [[-1.54, 0.21, 0.51], [0.28, -2.28, 0.44], [0.37, 0.51, -2.18]]}, {"site": "O3", "mean": -2.23, "tensor": [[-2.45, 0.3, 0.15], [0.21, -2.11, -0.41], [0.01, -0.35, -2.14]]}], "infrared_active_frequencies_cm-1": [-5, 85, 92, 96, 106, 111, 141, 145, 175, 186, 189, 201, 230, 236, 257, 257, 290, 295, 308, 345, 358, 455, 455, 471, 491, 501, 550, 630, 645, 652, 656, 708, 726, 748], "permittivity_that_each_adds": null, "other_optical_frequencies_cm-1": [113, 173, 209, 228, 322, 505, 549, 660, 692, 764], "highest_polar_longitudinal_frequency_cm-1": 755}, "structure": {"cell": {"a": 8.23, "c": 5.162}, "sites": [["La", "3e", 0.4221, 0, 0], ["Pd", "1a", 0, 0, 0], ["Ga", "2d", "1/3", "2/3", 0.4696], ["Ga", "3f", 0.7586, 0, 0.5], ["O", "2d", "1/3", "2/3", 0.8193], ["O", "6g", 0.0814, 0.2206, 0.7615], ["O", "6g", 0.1475, 0.6905, 0.305]], "relaxed_in": "r²SCAN", "starting_structure": "a guess, made by putting other elements into another crystal's structure, and relaxing or resizing it with learned potentials"}, "ground_state": {"method": "r²SCAN", "program": "dft", "energy_above_hull_meV_per_atom": 0, "magnetic_order": "none"}, "notes_on_the_results": {"notes": ["The static permittivity is too unsure to count as a result. A polar vibration, at 5i cm⁻¹, is too near zero to tell whether the crystal would distort, since for such a vibration a real frequency under 28 cm⁻¹ can't be told from an imaginary one. From the electrons and the real vibrations alone, the static permittivity would be 20.3 in the plane of a and b and 9.74 along c, with a mean of 16.8. That leaves out a polar vibration that came out imaginary or at zero, so a real crystal's value may be far higher for a field along that vibration's dipole.", "The lowest optical vibration's kinetic energy is 66% O and 26% La, and the highest one's 95% O.", "By site, the lowest vibration's kinetic energy is 58% O3 and 26% La."], "on_the_method": {"known_error": "In our tests against measurements, in r²SCAN, electronic permittivities under 5, in transition metals' compounds, were typically 10% off (4 crystals)."}}, "run_times": {"this_property": ["r²SCAN DFPT Γ-point phonons, permittivity and Born charges with their ground state (23 atoms, 72 k-points, further k-points of its own for the field's response): 82 s on 16 vCPUs (AMD EPYC)."]}}